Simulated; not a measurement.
{"formula": "FeF2", "space_group": "Pbcn", "property": "magnetic ordering temperature, exchange couplings and magnons", "method": {"name": "r²SCAN+U (U = 2.5 eV on Fe) fit to collinear orders' energies, with a classical Monte Carlo", "program": "The DFT code and UppASD 6.0.2", "known_error": "On oxides and fluorides with a U it was mostly too low, and came within a quarter of the measured ordering temperature for 7 of 9 in our first test but only 1 of 11 in a second, where it gave 0.1 to 2 times the measured one, and it was far too high for a ferromagnetic iodide."}, "notes": ["The couplings are from the energies of collinear orders, with the relaxed crystal held. 25 runs were made, in cells of up to 24 atoms. The k-meshes have 32 to 72 points.", "The magnons are from linear spin-wave theory without anisotropy.", "The Curie–Weiss temperature is much rougher than an ordering temperature, and can have the wrong sign where couplings compete.", "A coupling's neighbours are the number of such pairs that an atom of its first site has, on average.", "With the same couplings, quantum spins S would have mean-field and Curie–Weiss temperatures (S + 1)/S times as large as these classical ones.", "With a U the couplings and magnons may still be too strong. Classical spins order too low, which can hide that in the temperature.", "The remaining notes are on the crystal's structure and ground state.", "In our tests on five chlorides and bromides, the gap in r²SCAN with a U was up to 1.5 eV too narrow. We have tested no fluoride, whose gap may be several eV too narrow.", "r²SCAN+U can choose the wrong magnetic order, or give one to a crystal that really has none."], "caution": "The crystal's structure or ground state is in some doubt; see the notes after the results.", "values": {"neel_temperature_K": 54, "mean_field_temperature_K": 71, "curie_weiss_temperature_K": -61, "model_keeps_the_order": true, "magnon_bandwidth_meV": 10, "fastest_magnon_speed_km_per_s": 3.0, "slowest_magnon_speed_km_per_s": 2.4, "mean_spins_with_what_they_induce_μB": {"Fe": 4.0}, "chief_couplings": [{"pair": "Fe–Fe", "distance_Å": 3.22, "neighbours": 2, "spins": "parallel", "J_meV": 0.91}, {"pair": "Fe–Fe", "distance_Å": 3.7, "neighbours": 4, "spins": "opposed", "J_meV": -2.62}, {"pair": "Fe–Fe", "distance_Å": 3.78, "neighbours": 4, "spins": "opposed", "J_meV": -1.64}, {"pair": "Fe–Fe", "distance_Å": 4.72, "neighbours": 2, "spins": "parallel", "J_meV": -0.02}, {"pair": "Fe–Fe", "distance_Å": 4.82, "neighbours": 2, "spins": "parallel", "J_meV": -0.04}, {"pair": "Fe–Fe", "distance_Å": 5.41, "neighbours": 2, "spins": "parallel", "J_meV": 0.03}, {"pair": "Fe–Fe", "distance_Å": 5.62, "neighbours": 2, "spins": "parallel", "J_meV": -0.07}, {"pair": "Fe–Fe", "distance_Å": 5.8, "neighbours": 2, "spins": "parallel", "J_meV": -0.04}, {"pair": "Fe–Fe", "distance_Å": 5.82, "neighbours": 4, "spins": "opposed", "J_meV": 0.01}, {"pair": "Fe–Fe", "distance_Å": 6.56, "neighbours": 4, "spins": "opposed", "J_meV": -0.01}, {"pair": "Fe–Fe", "distance_Å": 6.75, "neighbours": 2, "spins": "parallel", "J_meV": -0.05}, {"pair": "Fe–Fe", "distance_Å": 7.25, "neighbours": 2, "spins": "parallel", "J_meV": -0.04}]}, "measured": ["Measured on FeF2 (phase not stated): Curie-Weiss temperature -117 K (body-centred tetragonal magnetic ion lattice).", "Measured on FeF2 (body-centred tetragonal, P42/mnm): Curie-Weiss temperature -117 K.", "Measured on FeF2 (rutile, P42/mnm): Néel temperature 78 K.", "Measured on FeF2 (P42/mnm): Néel temperature 78.26 K.", "Measured on FeF2 (P42/mnm): highest magnon energy 9.79 meV (by inelastic neutron scattering)."], "structure": {"cell": {"a": 4.819, "b": 5.621, "c": 5.411}, "sites": [["Fe", "4c", 0, 0.1556, 0.25], ["F", "8d", 0.2281, 0.1189, 0.5836]], "relaxed_in": "r²SCAN+U (U = 2.5 eV on Fe)", "starting_structure": "a calculated one from the Alexandria database"}, "ground_state": {"method": "r²SCAN+U", "program": "dft", "energy_above_hull_meV_per_atom": 24, "magnetic_order": "antiferromagnetic"}, "notes_on_the_results": {"notes": ["They are fitted to E = −Σ J e·e over pairs of unit vectors, so a positive J favours parallel spins. There are 13 couplings, out to 7.4 Å, which take in those of longer bonds. Of the couplings, 1 is too small to tell from none, and taken as none. The fit has no separate term for 4 bonds within that reach, the shortest at 5.80 Å, so their couplings are either missing or taken in by others. The fit misses the energies by 0.02 meV per spin, where those energies span 17 meV per spin.", "All of one atom's couplings add up to: Fe +18.4 meV. In such a sum each counts as positive where it favours this order. In the model, parallel spins lie 17 meV per spin above this order, with the structure held.", "In the model this order is stable against every small turn, so no spiral, canting or other order lies lower.", "The remaining notes are on the crystal's structure and ground state.", "The crystal lies 24 meV per atom above another structure of this formula, a measured one (COD 9007536) in space group P4_2/mnm."]}, "run_times": {"this_property": ["r²SCAN+U single point, 24 runs (spin-polarised): from 13 s (12 atoms, 72 k-points) to 53 s (24 atoms, 32 k-points) on 4 vCPUs (AMD EPYC), summing to 13 min.", "r²SCAN+U single point (24 atoms, 32 k-points, spin-polarised): 12 s on 16 vCPUs (AMD EPYC).", "UppASD, classical Heisenberg Monte Carlo temperature scan with the model's ground state and spin waves (4 spins and 64 couplings per cell, supercells of some thousands of spins): 25 s on 16 vCPUs (AMD EPYC).", "Together these used 60 vCPU-minutes."]}}